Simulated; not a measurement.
{"reaction": "[Cr(NH₃)₄(H₂O)₂]³⁺ + NH₃ ⇌ [Cr(NH₃)₅(H₂O)]³⁺ + H₂O", "what": "Binding of NH₃, to give Cr(III) with 5 × ammonia, at a net charge of +3", "ligand": {"name": "ammonia", "as_a_neutral_molecule": "NH₃", "SMILES_without_its_movable_protons,_and_with_its_donors_numbered": "[NH3:1]"}, "about": "An equilibrium in water at 25 °C and infinite dilution, of the sort that decides what wet etches, cleans and polishes dissolve and keep in solution. A complex here has one central atom, and is given in its lowest form found, with whatever number of bound waters that has. Ions and ligands are crossed to fill series, so many of these species would really precipitate, polymerise or react further, or form too slowly to be seen, and none of that is considered.", "series": ["Binding of NH₃, to give M(III) with 5 × ammonia, at a net charge of +3", "Binding of L, with a charge of 0, to give Cr(III) with 5 × L, at a net charge of +3", "Binding of NH₃, to give Cr(III) with n × ammonia, at a net charge of +3"], "method": {"solvent": "There are two models of the water, both inside a continuum. The fuller one gives each solute 12 explicit outer waters, beyond any that are bound to its centre. The other has no outer waters. The continuum has no hydrogen bonds, and hydrates small or highly charged ions too weakly, so without outer waters a reaction that neutralises charge is often too favourable by many powers of ten.", "structures": "The learned potential OrbMol-v2, with a cheap continuum and corrections from DFT, searched the number of bound waters, the donors, the protons' places, the shape and the conformation. The lowest forms were then relaxed in B3LYP-D4 by PySCF, in C-PCM water with SMD's radii, with def2-SVP on H to F, def2-TZVP on heavier atoms (less the main groups' f functions), and diffuse functions on N, chalcogens and halogens. They were ranked by their free energy in ωB97M-V, the main method, less 8 kJ/mol for each bound water, which is our estimate of its gain from outer waters. The lowest was given outer waters, as were any close second and any likely form with one or two more bound waters, which may last only among outer ones. The lowest of those was then taken, by that method and the potential's vibrations, or by DFT's own where those were in doubt. It's used in every method. The model with no outer waters uses the form from which that cluster was begun, which needn't be its own lowest. Except under its clusters, a species is described below as it is with no outer waters.", "outer_waters": "The learned potential searched about 250 arrangements of the outer waters on that form, and B3LYP-D4 relaxed the whole of the likeliest cluster in which the solute keeps its protons and ligands. Its vibrations are from one-sided differences of DFT's forces, less the potential's estimate of their anharmonic error. A solute X has the chemical potential of X(H₂O)₁₂, less that of (H₂O)₁₂ at a twelfth of the liquid's concentration. One minimum so stands for the liquid's many arrangements. Bound waters may come off as it relaxes, which leaves more than 12 outer ones, and those further ones are subtracted at water's own chemical potential. The solute's conformation isn't searched again among the waters, so it may keep an inner hydrogen bond that they would really open. A free ligand, or an ion with only water's ligands, usually has the mean of two or three independent searches. Any CCSD(T) value with outer waters is ωB97M-V's, plus what CCSD(T) changes in the reaction without them, in which each proton is for this counted as H₃O⁺ less H₂O. There is none if a species has another form among the waters.", "free_energies": "All methods share the terms for nuclear motion: a rigid rotor with B3LYP-D4's unscaled harmonic vibrations, from differences of its forces, with Grimme's free-rotor entropy for modes under about 100 cm⁻¹. Small imaginary wavenumbers, which waters' nearly free turns often give, count as real. The terms include the spin's multiplicity and the symmetry number, which for a complex and its clusters is that of its donors on the nearest ideal polyhedron, halved if it's chiral and its ligand isn't. A linear complex has the whole molecule's, if that is larger. Other forms, conformers and orbital degeneracy aren't counted. Solutes are at 1 mol/L, and water is the pure liquid.", "energies": "Final energies are single points by PySCF, in the def2-TZVPD basis with density fitting, in SMD's continuum of water at 25 °C, with SMD18's radii for Br and I and at least 2 Å for each metal. Elements past Kr have def2's scalar-relativistic core potentials, and there is no other relativity, no spin–orbit coupling and no counterpoise correction. The second continuum is C-PCM, with 1.2 times the van der Waals radii (1.32 Å for H, and at least 2.4 Å for metals) and no surface tensions. The values in a vacuum are on the same structures. There most ions with two or more negative charges don't bind their last electrons, which only the basis holds in. Open shells are unrestricted. Several fillings of the centre's open shell were tried where its levels lie close.", "water": "With outer waters, a water molecule's chemical potential is the step from (H₂O)₁₂ to (H₂O)₁₃, by the means of about 16 searches of each. Without them, it's that of one molecule in the continuum, at 55.34 mol/L.", "properties": "Charges, spins and Wiberg's bond orders are of ωB97M-V's orbitals in SMD, in intrinsic atomic orbitals that are built on the free atoms' Hartree–Fock orbitals. The frontier levels are that calculation's too, where the lowest empty one is often a diffuse state, and the dipole is about the centre of mass.", "tests": "Of 464 species that were searched again with twice the starts, 13 came out over 14 kJ/mol lower with outer waters, which is 2.5 powers of ten in a constant, and 13 as much higher. The largest fall was 25 kJ/mol. Of 925 searches of outer waters on ions that had several, 1 ended over 25 kJ/mol above their middle one, or the lower of two. Such a stray is left out, but wouldn't be noticed in a complex with a ligand, which nearly always has only one. In 189 reactions with no outer waters, ωB97M-V/def2-QZVPPD was 2.9 kJ/mol from the main method on average (4.2% of their free energies' mean size). In 189 reactions with no outer waters, ωB97M-V by Psi4 was 0.9 kJ/mol from the main method on average (1.3% of their free energies' mean size).", "runs": "The runs below include those on rival forms, whose warnings needn't apply to the forms that are used."}, "results": [{"model": "with 12 outer waters", "equation": "[Cr(NH₃)₄(H₂O)₂]³⁺ + NH₃ ⇌ [Cr(NH₃)₅(H₂O)]³⁺ + H₂O", "known_error": "Against 553 binding constants that were measured, or follow from measured constants, ωB97M-V's values with 12 outer waters were 2.5 powers of ten off on average (50% of their mean size), with a mean error of +1.8. The other methods' average misses were: PBE0-D3(BJ) 3.3, r²SCAN-D4 2.9, CCSD(T) 2.5 (on 131). Between like-charged cases that differ only in the ion or the ligand, the 2741 changes were off by 67% of their measured mean size, and 92% of the 1754 of a power of ten or more had the right sign. Within one oxidation state, the 2708 changes were off by 67% of their measured mean size, and 92% of the 1736 of a power of ten or more had the right sign. The check of ωB97M-V, whose marks were 2 powers of ten, 50% and 85%, was missed. For the 270 with a ligand that we class, like this one, as binding by one donor, the mean error was +0.3, with a standard deviation of 1.9. For the 16 with this ion, the mean error was +0.8, with a standard deviation of 3.0. For the 23 with this ligand, the mean error was +1.3, with a standard deviation of 1.1. Too few have this case's charges to give an error for those.", "scatter": "Independent searches of one solute's outer waters scatter by about 6 kJ/mol, which here is a standard deviation of about 1.5 in the value.", "log₁₀ K of binding": {"ωB97M-V": 4.1, "PBE0-D3(BJ)": 3.7, "r²SCAN-D4": 3.9}, "agreement": "The 3 methods agree in sign, and span 0.4, or 10% of ωB97M-V's value. They share the structures and the model of the water, whose errors aren't in that spread."}, {"model": "with no outer waters", "equation": "[Cr(NH₃)₄(H₂O)₂]³⁺ + NH₃ ⇌ [Cr(NH₃)₅(H₂O)]³⁺ + H₂O", "known_error": "Against 553 binding constants that were measured, or follow from measured constants, ωB97M-V's values with no outer waters were 9.3 powers of ten off on average (185% of their mean size), with a mean error of +9.3. The other methods' average misses were: PBE0-D3(BJ) 10.0, r²SCAN-D4 10.1, LC-ωPBE-D3(BJ) 10.4, CCSD(T) 9.1 (on 188). Between like-charged cases that differ only in the ion or the ligand, the 2741 changes were off by 121% of their measured mean size, and 93% of the 1754 of a power of ten or more had the right sign. Within one oxidation state, the 2708 changes were off by 120% of their measured mean size, and 93% of the 1736 of a power of ten or more had the right sign. The check of ωB97M-V, whose marks were 2 powers of ten, 50% and 85%, was missed. For the 270 with a ligand that we class, like this one, as binding by one donor, the mean error was +6.9, with a standard deviation of 5.1. For the 16 with this ion, the mean error was +14.1, with a standard deviation of 9.2. For the 23 with this ligand, the mean error was +3.0, with a standard deviation of 1.5. Too few have this case's charges to give an error for those.", "log₁₀ K of binding": {"ωB97M-V": 5.7, "PBE0-D3(BJ)": 6.6, "r²SCAN-D4": 5.9, "LC-ωPBE-D3(BJ)": 6.8}, "agreement": "The 4 methods agree in sign, and span 1.1, or 19% of ωB97M-V's value. They share the structures and the model of the water, whose errors aren't in that spread.", "in_another_continuum": {"ωB97M-V in C-PCM": 7.1}}], "free_energy's_parts_kJ_per_mol": {"ωB97M-V energy in a vacuum": -64.6, "ωB97M-V SMD solvation": 18.6, "B3LYP-D4 nuclear motion, with spin and symmetry": 13.3, "total with no outer waters": -32.7, "ωB97M-V change to the model with outer waters": 9.2, "total with 12 outer waters": -23.5}, "species": [{"species": "[Cr(NH₃)₄(H₂O)₂]³⁺", "spin": "quartet", "spins_tried": ["quartet"], "ωB97M-V_⟨S²⟩": 3.773, "coordination_number": 6, "shape": "octahedral", "opposite_each_other": ["H₂O and NH₃", "H₂O and NH₃", "NH₃ and NH₃"], "bonds_to_the_centre": [{"donor": "NH₃", "B3LYP-D4_lengths_Å": [2.056, 2.057, 2.08, 2.081], "ωB97M-V_bond_orders": [0.43, 0.43, 0.38, 0.38]}, {"donor": "H₂O", "B3LYP-D4_lengths_Å": [2.044, 2.046], "ωB97M-V_bond_orders": [0.3, 0.3]}], "ωB97M-V_charges_e": {"Cr": 1.52, "NH₃, on average": 0.27, "H₂O, on average": 0.19}, "ωB97M-V_spin_on_the_centre": 3.07, "most_positive_proton": {"on": "O", "ωB97M-V_charge_e": 0.45, "B3LYP-D4_bond_length_Å": 0.973}, "ωB97M-V_levels_eV": {"highest filled": -11.997, "lowest empty": 0.109}, "ωB97M-V_dipole_D": 0.05, "ωB97M-V_SMD_solvation_energy_kJ_per_mol": -1866.5, "B3LYP-D4_zero_point_energy_kJ_per_mol": 545.6, "symmetry_number": 2, "searched": {"relaxations by the learned potential": 440, "constitutions ranked by DFT": 8, "forms that DFT began to relax": 8}, "its_clusters_with_outer_waters": [{"hydrogen_bonds_given_to_the_outer_waters": 13, "hydrogen_bonds_taken_from_them": 1, "ωB97M-V_charge_on_them_e": 0.58, "B3LYP-D4_bonds_to_the_centre_Å": {"NH₃": [2.063, 2.065, 2.085, 2.086], "H₂O": [2.019, 2.033]}, "ωB97M-V_chemical_potential_less_that_with_no_outer_waters_kJ_per_mol": -29.3}]}, {"species": "NH₃", "spin": "singlet", "most_positive_proton": {"on": "N", "ωB97M-V_charge_e": 0.304, "B3LYP-D4_bond_length_Å": 1.023}, "ωB97M-V_most_negative_donor's_charge_e": -0.91, "ωB97M-V_levels_eV": {"highest filled": -10.225, "lowest empty": 1.528}, "ωB97M-V_dipole_D": 2.06, "ωB97M-V_SMD_solvation_energy_kJ_per_mol": -13.8, "B3LYP-D4_zero_point_energy_kJ_per_mol": 88.7, "symmetry_number": 3, "searched": {"relaxations by the learned potential": 88, "constitutions ranked by DFT": 1, "forms that DFT began to relax": 1}, "its_clusters_with_outer_waters": [{"hydrogen_bonds_given_to_the_outer_waters": 0, "hydrogen_bonds_taken_from_them": 1, "ωB97M-V_charge_on_them_e": -0.11, "ωB97M-V_chemical_potential_less_that_with_no_outer_waters_kJ_per_mol": 13.4}, {"hydrogen_bonds_given_to_the_outer_waters": 0, "hydrogen_bonds_taken_from_them": 1, "ωB97M-V_charge_on_them_e": -0.12, "ωB97M-V_chemical_potential_less_that_with_no_outer_waters_kJ_per_mol": 7.4}, {"hydrogen_bonds_given_to_the_outer_waters": 1, "hydrogen_bonds_taken_from_them": 1, "ωB97M-V_charge_on_them_e": -0.1, "ωB97M-V_chemical_potential_less_that_with_no_outer_waters_kJ_per_mol": 12.0}]}, {"species": "[Cr(NH₃)₅(H₂O)]³⁺", "spin": "quartet", "spins_tried": ["quartet"], "ωB97M-V_⟨S²⟩": 3.774, "coordination_number": 6, "shape": "octahedral", "opposite_each_other": ["H₂O and NH₃", "NH₃ and NH₃", "NH₃ and NH₃"], "bonds_to_the_centre": [{"donor": "NH₃", "B3LYP-D4_lengths_Å": [2.062, 2.085, 2.085, 2.086, 2.087], "ωB97M-V_bond_orders": [0.42, 0.38, 0.38, 0.38, 0.38]}, {"donor": "H₂O", "B3LYP-D4_lengths_Å": [2.053], "ωB97M-V_bond_orders": [0.3]}], "ωB97M-V_charges_e": {"Cr": 1.5, "NH₃, on average": 0.26, "H₂O": 0.19}, "ωB97M-V_spin_on_the_centre": 3.09, "most_positive_proton": {"on": "O", "ωB97M-V_charge_e": 0.449, "B3LYP-D4_bond_length_Å": 0.973}, "ωB97M-V_levels_eV": {"highest filled": -11.892, "lowest empty": 0.226}, "ωB97M-V_dipole_D": 1.52, "ωB97M-V_SMD_solvation_energy_kJ_per_mol": -1830.9, "B3LYP-D4_zero_point_energy_kJ_per_mol": 579.8, "symmetry_number": 4, "searched": {"relaxations by the learned potential": 440, "constitutions ranked by DFT": 6, "forms that DFT began to relax": 4}, "B3LYP-D4_harmonic_wavenumbers_cm⁻¹": "21 41 49 64 70 80 160 169 174 206 212 224 226 233 246 368 400 427 452 454 464 471 649 654 659 677 703 708 714 726 737 740 752 1282 1290 1297 1302 1317 1575 1577 1578 1580 1580 1585 1585 1588 1592 1595 1610 3433 3433 3434 3436 3439 3534 3536 3537 3537 3538 3539 3540 3540 3543 3544 3723 3796", "B3LYP-D4_atoms_Å": "Cr 0.000 0.000 0.000; N -0.779 -1.318 -1.415; H -0.573 -2.300 -1.200; H -1.797 -1.254 -1.515; H -0.386 -1.135 -2.345; N -1.803 1.047 0.014; H -1.876 1.737 0.768; H -1.934 1.561 -0.863; H -2.617 0.431 0.110; N -0.712 -1.191 1.525; H -0.935 -0.648 2.367; H -1.575 -1.681 1.265; H -0.047 -1.915 1.817; N 0.848 1.288 1.405; H 0.157 1.820 1.944; H 1.426 0.792 2.093; H 1.460 1.977 0.956; N 1.821 -1.019 -0.046; H 2.562 -0.436 -0.452; H 2.146 -1.287 0.889; H 1.798 -1.881 -0.600; O 0.591 1.207 -1.552; H 0.675 2.167 -1.413; H 1.337 0.946 -2.119", "its_clusters_with_outer_waters": [{"hydrogen_bonds_given_to_the_outer_waters": 9, "hydrogen_bonds_taken_from_them": 0, "ωB97M-V_charge_on_them_e": 0.43, "B3LYP-D4_bonds_to_the_centre_Å": {"NH₃": [2.074, 2.076, 2.081, 2.086, 2.092], "H₂O": [2.02]}, "ωB97M-V_chemical_potential_less_that_with_no_outer_waters_kJ_per_mol": -18.2}], "the_first_cluster's_B3LYP-D4_atoms_Å": "Cr 0.000 0.000 0.000; N -0.934 -1.470 -1.149; H -0.804 -1.289 -2.148; H -0.582 -2.416 -0.974; H -1.949 -1.488 -0.972; N -1.661 1.239 -0.200; H -1.876 1.709 0.689; H -1.514 1.969 -0.902; H -2.501 0.715 -0.471; N -0.819 -0.857 1.702; H -0.462 -0.435 2.571; H -1.840 -0.755 1.742; H -0.625 -1.861 1.756; N 0.911 1.466 1.154; H 0.253 2.142 1.548; H 1.421 1.063 1.940; H 1.593 1.996 0.610; N 1.679 -1.226 0.234; H 2.297 -0.911 0.997; H 1.430 -2.198 0.436; H 2.259 -1.239 -0.611; O 0.771 0.832 -1.672; H 0.753 1.843 -1.688; H 1.720 0.582 -1.868; O 3.321 0.157 -1.959; H 3.749 0.363 -2.803; H 3.763 0.729 -1.282; O -3.762 -1.000 -0.304; H -4.652 -1.057 -0.680; H -3.880 -0.664 0.614; O 2.482 1.805 4.125; H 2.982 1.861 4.954; H 2.994 1.195 3.534; O 4.315 1.679 0.084; H 3.830 2.544 0.123; H 5.256 1.908 0.038; O 2.826 3.967 0.211; H 2.544 4.098 1.157; H 3.333 4.760 -0.024; O 2.051 4.201 2.799; H 2.206 3.354 3.284; H 1.096 4.352 2.860; O 0.731 3.442 -1.575; H 1.463 3.707 -0.972; H 0.901 3.905 -2.427; O -0.083 0.768 4.146; H -0.335 0.485 5.038; H 0.828 1.140 4.230; O -3.824 0.100 2.219; H -4.030 -0.351 3.051; H -3.223 0.847 2.458; O -1.986 2.103 2.691; H -2.299 2.898 3.146; H -1.299 1.708 3.282; O 3.562 0.149 2.240; H 3.916 0.696 1.494; H 4.299 -0.417 2.518; O 1.201 4.755 -3.969; H 0.414 5.207 -4.313; H 1.474 4.164 -4.688"}], "run_times": ["a search by a learned potential (OrbMol-v2, with a cheap continuum), with single points by B3LYP-D4 in C-PCM water in PySCF, 2 runs (23 to 27 atoms): 130 to 136 s each on 16 vCPUs (AMD EPYC, Intel Xeon).", "relaxation of the likeliest forms by B3LYP-D4 in C-PCM water, in PySCF, 2 runs (23 to 24 atoms): 663 to 1,026 s each on 8 vCPUs (Intel Xeon).", "a search by a learned potential (OrbMol-v2, with a cheap continuum), with single points and forces by B3LYP-D4 in C-PCM water in PySCF, 2 runs (26 to 27 atoms): 200 to 207 s each on 16 vCPUs (AMD EPYC, Intel Xeon).", "a search by a learned potential (OrbMol-v2, with a cheap continuum), with single points by B3LYP-D4 in C-PCM water in PySCF, 2 runs (3 to 4 atoms): 18 to 19 s each on 8 vCPUs (AMD EPYC, Intel Xeon).", "relaxation of the likeliest forms by B3LYP-D4 in C-PCM water, in PySCF, 2 runs (3 to 4 atoms): 17 to 23 s each on 4 vCPUs (AMD EPYC).", "vibrations by B3LYP-D4 in C-PCM water, in PySCF, 2 runs (3 to 4 atoms): 5 to 7 s each on 4 vCPUs (AMD EPYC).", "def2-TZVPD single points in PySCF, in four functionals in SMD water, and in ωB97M-V also in C-PCM and a vacuum, 7 runs (3 to 24 atoms): 11 to 817 s each on 4 vCPUs (AMD EPYC, Intel Xeon).", "vibrations by B3LYP-D4 in C-PCM water, in PySCF, 2 runs (23 to 24 atoms): 566 to 751 s each on 16 vCPUs (AMD EPYC).", "a search of outer waters by a learned potential (OrbMol-v2, with a cheap continuum), 5 runs (40 to 60 atoms): 514 to 1,135 s each on 32 vCPUs (AMD EPYC).", "relaxation with outer waters by B3LYP-D4 in C-PCM water, in PySCF, 5 runs (40 to 60 atoms): 252 to 2,290 s each on 16 vCPUs (AMD EPYC, Intel Xeon).", "vibrations with outer waters by B3LYP-D4 in C-PCM water, in PySCF, 11 runs (40 to 60 atoms): 763 to 1,980 s each on 32 vCPUs (AMD EPYC, Intel Xeon).", "def2-TZVPD single points in PySCF, in three functionals in SMD water, 2 runs (59 to 60 atoms): 1,485 to 1,705 s each on 16 vCPUs (AMD EPYC).", "def2-TZVPD single points in PySCF, in three functionals in SMD water, 3 runs (40 atoms): 663 to 699 s each on 8 vCPUs (AMD EPYC)."]}